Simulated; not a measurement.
{"property": "adsorption energy", "adsorbate": "Ga(NMe2)3", "adsorbate_name": "tris(dimethylamido)gallium", "adsorbate_formula": "C6H18GaN3", "surface": "α-cristobalite SiO₂(101) with 4.9 single silanols per nm²", "series": ["Adsorption of compounds of Ga on α-cristobalite SiO₂(101) with 4.9 single silanols per nm², changing the ligands", "Adsorption of the compounds M(NMe2)3 on α-cristobalite SiO₂(101) with 4.9 single silanols per nm², changing the central atom M", "Adsorption of Ga(NMe2)3 on hydroxylated crystalline oxides, changing the oxide", "Adsorption of Ga(NMe2)3 on the metals, nitrides and oxides that meet in selective deposition, changing the surface"], "definition": "The energy of the slab with one adsorbate, less those of the relaxed clean slab and the free adsorbate, so that a negative one means binding. It has no zero-point, thermal or spin–orbit term.", "method": "Plane-wave PAW DFT, with a dipole correction and Gaussian smearing of 0.01 eV, extrapolated to none. r²SCAN+rVV10 relaxed the slabs at a cutoff of 570 eV with the Γ point. rev-vdW-DF2, RPBE-D3, HSE06-D3 and ωB97M-V are self-consistent single points on those structures, at 510 eV (570 for ωB97M-V). D3 is the dftd3 library's, with zero damping for RPBE and Becke–Johnson damping for HSE06. The free adsorbate is in a box, at Γ, relaxed from a conformer that the learned potential OrbMol chose. The DFT code's cutoffs are the middle of a smooth edge, and its single points have its search for lower electronic states. The slab's runs have no spin, and that with the adsorbate was tested for a magnetic state.", "slab": "The slab was cut from the bulk crystal, with two sheets of tetrahedra. Its lowest layers are held at the bulk's places, and their cut bonds are capped with H. Its top was annealed with the learned potential PET-MAD-S 1.6, and r²SCAN+rVV10 then chose among several forms. Its cell has 64 O, 32 Si and 16 H, and one adsorbate on one side, which is 0.61 per nm².", "search": "The learned potential PET-MAD with D3 and another learned potential proposed poses from 240 starts and 48 further moves. DFT took a few steps in 13 trials, and went on to relax 7. The search was for the whole molecule, and didn't look for its reactions, whose products may lie much lower. Starts were put in contact, so a barrier may lie between the gas and a structure here.", "known_errors": "Against 14 measured energies of small molecules on hydroxylated silica, r²SCAN+rVV10 failed our check. It missed them by 0.51 eV on average (95% of their mean), mostly binding too strongly, and changes between like cases by 0.30 eV (326%). The other methods' errors in the energies were 83% in rev-vdW-DF2, 78% in RPBE-D3, 101% in HSE06-D3 and 93% in ωB97M-V. All but one of those cases set a powder against the best site of a small patch of glass, which has deep hollows and strained Si. They leave out additions across a Si–O bond, by a rule made after the first results. On quartz, the one crystal, r²SCAN+rVV10's error was 5%. None of those adsorbates had Ga. In 76 adsorptions of molecules on silicon and, less often, its oxide and nitride, mostly weak ones, the mean differences from our values corrected to CCSD(T) were 8% (0.05 eV) for r²SCAN+rVV10, 10% for rev-vdW-DF2, 12% for ωB97M-V, 15% for RPBE-D3 and 17% for HSE06-D3. In 70 random cases, two searches that were at least as thorough as this one differed by over 0.05 eV in five (by up to 1.2 eV, or about 50%), and in a sixth only one of them found a minimum with the molecule whole. So a lower structure is missed in a few per cent or more. In 25 cases, 1.3 to 2 times the area moved the energy by 0.02 eV on average (1%), and 0.19 at most. In 27 cases on nine crystalline faces, a slab half as thick again moved it by 0.01 eV on average (1%) and 0.08 at most, but on rutile TiO₂(110) the thickness moved it by up to 0.3 eV (12%).", "notes": ["The energies count from a single molecule, but its vapour can be largely dimers or larger clusters, from which it would bind less strongly."], "adsorption_energy_eV": {"r²SCAN+rVV10": -1.41, "rev-vdW-DF2": -1.26, "RPBE-D3": -1.17, "HSE06-D3": -1.4, "ωB97M-V": -1.3}, "agreement": "The 5 functionals agree on the sign. They span 0.24 eV, or 17% of r²SCAN+rVV10's value.", "lower_product_from_another_start": {"about": "So in r²SCAN+rVV10 the whole adsorbate is at best metastable. The barrier to this wasn't calculated and may be high, and other products may lie lower.", "binding": "It has become C6H19GaN3 (with H from the slab, bonded to the surface's O). Within the slab 1 O–H bond opened.", "energy_from_the_same_zero_eV": {"r²SCAN+rVV10": -2.63, "rev-vdW-DF2": -2.39, "RPBE-D3": -2.37, "HSE06-D3": -2.6, "ωB97M-V": -2.55}}, "log10_of_the_desorption_rate_per_s": {"about": "Only an estimate, which takes the binding energy for the barrier. Its prefactor of 1e16 per second is assumed, and could be off by two or three powers of ten. Each 0.1 eV of error in the energy is about another, and r²SCAN+rVV10 mostly binds too strongly, so the true rate is probably higher, and may lie outside the range. A reaction may come first.", "150 °C": {"r²SCAN+rVV10": -1, "range_over_the_functionals": [-1, 2]}, "300 °C": {"r²SCAN+rVV10": 4, "range_over_the_functionals": [4, 6]}}, "in_r²SCAN+rVV10": {"geometry": {"about": "A bond here is a distance within 0.4 Å of the sum of two covalent radii, or 0.3 Å with H.", "binding": "Its Ga is bonded to 1 O of the surface. It accepts 2 hydrogen bonds.", "bonds_to_the_surface": {"adsorbate Ga (which had bonds to 3 N) to surface O (which had bonds to 1 H and 1 Si)": {"ang": [2.08], "bond_index_ICOBI": [0.34]}}, "hydrogen_bonds_ang": [{"surface O–H···N": 1.53}, {"surface O–H···N": 1.69}], "height_of_its_lowest_C_over_the_outermost_O_ang": 1.09, "its_most_changed_bonds_free_and_adsorbed_ang": {"Ga–N": [[1.815, 1.898], [1.815, 1.881], [1.815, 1.877]], "C–N": [[1.443, 1.47], [1.443, 1.469], [1.443, 1.462], [1.443, 1.462]]}, "angles_free_and_adsorbed_deg": {"at its bonded Ga": [[120.0, 120.0, 120.0], [114.4, 117.0, 124.0]]}, "largest_move_in_the_slab_but_for_H_ang": {"O": 0.3}, "shortest_distance_to_its_periodic_images_ang": 6.11}, "parts_of_the_energy_eV": {"straining_the_slab": 0.57, "straining_the_adsorbate": 0.83, "between_its_periodic_images_without_the_slab": 0.0, "joining_the_two_in_those_shapes": -2.81}, "rVV10's_term_within_the_whole_eV": -0.48, "bader_charges_e": {"net_on_the_adsorbate's_atoms": 0.15, "at_its_closest_bonds_before_and_after": {"adsorbate Ga (which had bonds to 3 N)": [1.65, 1.73], "surface O (which had bonds to 1 H and 1 Si)": [-1.45, -1.45]}}, "dipole_of_the_free_adsorbate_debye": 0.01, "shift_of_the_vacuum_level_on_adsorption_eV": -0.67, "other_relaxed_structures": [{"binding": "No atom of it is within bonding distance of the surface. It accepts 2 hydrogen bonds.", "energy_from_the_same_zero_eV": -1.19}], "structure": {"about": "In Å, from the slab's nearest atom, with z along the outward normal.", "cell_ang": [[12.857, 0.0, 0.0], [-2.052, 12.692, 0.0], [0.0, 0.0, 32.0]], "adsorbate": ["Ga 2.02 1.08 1.39", "C -0.55 0.02 2.18", "N 0.65 -0.21 1.37", "C 1.04 -1.62 1.38", "H -0.37 -0.12 3.25", "H -0.92 1.03 2.01", "H -1.34 -0.67 1.87", "H 1.95 -1.78 0.82", "H 0.25 -2.22 0.91", "H 1.18 -2.01 2.40", "C 2.42 3.82 0.71", "N 1.42 2.87 1.21", "C 0.90 3.37 2.48", "H 3.25 3.97 1.41", "H 1.94 4.80 0.56", "H 2.82 3.51 -0.25", "H 0.39 4.33 2.32", "H 0.17 2.68 2.91", "H 1.69 3.53 3.23", "C 4.72 1.56 2.25", "N 3.63 0.60 2.23", "C 3.59 -0.16 3.47", "H 4.79 2.09 1.29", "H 5.68 1.04 2.40", "H 4.63 2.31 3.05", "H 2.75 -0.86 3.46", "H 3.49 0.48 4.36", "H 4.51 -0.75 3.59"], "nearest_atoms_of_the_slab": ["H 0.00 0.00 0.00", "H 0.11 3.21 0.19", "O 3.03 0.58 -0.36", "H 3.75 0.15 0.15", "O 3.45 -3.12 -0.71", "O -0.59 0.19 -0.84", "O 0.83 5.28 -1.78", "O 1.95 1.96 -2.21", "O -0.67 3.62 -0.33", "O 4.58 2.15 -1.78", "Si 3.30 1.17 -1.88", "O 3.36 5.42 -2.47", "H 4.37 -3.06 -0.42", "O 0.31 -1.90 -2.29", "Si -0.43 4.26 -1.78", "Si 1.89 6.04 -2.73", "O -0.85 -4.26 -1.76", "Si -0.58 -0.54 -2.25", "Si 4.90 5.82 -2.24", "O 5.77 4.46 -2.36", "Si 3.22 -3.72 -2.20", "O 5.12 6.50 -0.77", "Si 0.20 -3.46 -2.69", "Si 5.66 2.90 -2.73", "H -3.02 3.16 -0.41"]}}, "orbital_levels_from_the_vacuum_eV": {"about": "A thin slab's edges differ from a thick crystal's, and may be those of either face. An empty level within 1.2 eV of the vacuum is left out.", "r²SCAN+rVV10": {"clean_slab_over_the_whole_zone": {"highest_filled": -8.31, "lowest_empty": -1.59}, "free_adsorbate": {"highest_filled": -4.7}, "with_the_adsorbate_on_the_mesh": {"highest_filled": -4.96, "shares_of_those_on_the_adsorbate": [0.92]}}, "HSE06": {"clean_slab_over_the_whole_zone": {"highest_filled": -9.17, "lowest_empty": -1.4}, "free_adsorbate": {"highest_filled": -5.37}, "with_the_adsorbate_on_the_mesh": {"highest_filled": -5.62, "shares_of_those_on_the_adsorbate": [0.93]}}}, "runs_below": "They are those on the slab with its adsorbate, and any that ran out of memory. The references' had like inputs, and are left out with their warnings. The first steps were stopped after six on purpose, which the DFT code can call a failure.", "run_times": ["run in the DFT code that needed more memory, 4 runs: 46 to 133 s each on 8 vCPUs (AMD EPYC).", "relaxations with a learned potential, and not DFT (140 atoms): 47 s on one shared H100.", "search for poses with the learned potential PET-MAD-S 1.6.0 and D3 (140 atoms): 2,233 s on 16 vCPUs (AMD EPYC).", "r²SCAN+rVV10 first steps from several poses in the DFT code, 4 runs (140 atoms): 269 to 632 s each on 8 vCPUs (AMD EPYC).", "r²SCAN+rVV10 relaxation, 6 runs (140 atoms): 265 to 1,475 s each on 8 vCPUs (AMD EPYC, Intel Xeon).", "r²SCAN+rVV10 single point, 3 runs (140 atoms): 101 to 172 s each on 16 vCPUs (AMD EPYC).", "rev-vdW-DF2 and RPBE single points, 2 runs (140 atoms): 75 to 102 s each on 8 vCPUs (AMD EPYC).", "HSE06 single point, 2 runs (140 atoms): 16 to 20 s each on one H200.", "ωB97M-V single point, 2 runs (140 atoms): 25 to 32 s each on one H200."]}